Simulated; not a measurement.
{"property": "capture of carriers at a defect's level", "host": "β-Ga₂O₃", "formula": "Ga2O3", "space_group": "C2/m", "defect": "Ca on a site of Ga next to Si on a site of Ga", "symbol": "Ca_Ga–Si_Ga", "level": "(+1/0)", "lies_on": "site 1 of Ga's 2 kinds (4 O at a mean 1.84 Å in the crystal) and site 2 of Ga's 2 kinds (6 O at a mean 2.00 Å in the crystal)", "series": ["Capture at the levels of Ca_Ga–Si_Ga in β-Ga₂O₃", "Capture at the (+1/0) level of Ca_Ga in β-Ga₂O₃, alone and with a neighbouring defect", "Capture at the (+1/0) level of Si_Ga in β-Ga₂O₃, alone and with a neighbouring defect"], "method": "Every value is calculated by DFT, and not measured, in our plane-wave PAW DFT code. Each is under its method's name: the screened hybrid HSE06; DD-r²SCAN, which is r²SCAN with a share of 1/ε∞ = 0.265 of unscreened exact exchange; the middle-range hybrid HISS; or plain r²SCAN, whose gap is too narrow. The cell has 170 sites, on r²SCAN's lattice, with one mean-value k-point and smooth cutoffs centred on 510 eV (HSE06 and HISS) and 540 eV (DD-r²SCAN and r²SCAN). Each charge's start came from a search of many sites, shapes and spins in r²SCAN and HSE06, on an earlier build. HSE06 relaxed those starts. To find two states that a downhill path joins, one charge's structure is then given the other charge and relaxed. Each method relaxed both states at those spins, and followed each along the line through the minima, with closed shells kept unpolarised. Lower electronic states were searched for at both minima's structures, and not at the other points. The points take a looser SCF tolerance than the default, which moved a test's energy by under 0.2 meV. Where the carrier leaves its orbital on the defect, the difference of the two curves is extended as a straight line. Levels have Kumagai and Oba's correction (Phys. Rev. B 89, 195205), and count from that method's own band edges. The ions beyond the cell are added, as a second vibration that a point charge displaces, to the relaxation energies, Huang–Rhys factors, light, barriers and cross-sections. Cross-sections follow Alkauskas, Yan and Van de Walle (Phys. Rev. B 90, 075202), on each method's anharmonic curves. All take HSE06's electron–phonon coupling with the bands within 26 meV of the edge, uncorrected for the cell's charge, and a point charge's Sommerfeld factor at HSE06's harmonic mean mass. That analysis is by our own code. There is no spin–orbit coupling, dispersion term, vibrational entropy or narrowing of the gap by vibrations.", "lab_check": {"result": "This kind missed most of the marks that were set before it was compared with measurements. Only its levels passed. The figures are HSE06's, mostly for Si, Ge and GaN, and no gate oxide or silicon nitride was checked.", "levels": "Passed in HSE06 and DD-r²SCAN, and missed in the other two. 55 of 57 were found, and missed by 0.13 eV on average (10% of the gap), and by up to 0.67. DD-r²SCAN's missed by 0.13, HISS's by 0.18 and r²SCAN's by 0.28. Differences within a host missed by 0.14 eV, which is 90% of their mean size, though those over 0.2 eV had the right sign in 93% of pairs. The only three in oxides (Ga₂O₃ and ZnO) were all about 0.4 eV too shallow (34 to 71% of their depth). HSE06's gaps of GaN and AlN are 8% too narrow, and the other hybrids' 5 to 16% too wide. Oxides' gaps may be further off.", "relaxation_energies": "Missed. 20 were too large by 0.17 eV on average (53% of the measured mean), as an offset and not a factor, and the other hybrids' were larger still. In GaN about 0.07 eV of that comes from how the measured ones are defined. Changes within a host were good to 28%, and those over 0.1 eV had the right sign in 96% of pairs. Ten phonon energies were 37% too low, largely as they leave out the ions beyond the cell.", "light": "Missed. All 16 energies were too low, by 0.45 eV on average (17%; DD-r²SCAN's missed by 12% and HISS's by 11%) and by up to 1.3 in ZnO, though changes over 0.2 eV within a host all had the right sign. Ten widths in GaN were within 11% on average, but their order was unreliable.", "cross_sections": "Missed badly. 30 of 44 got a value. The 16 that release under three times their relaxation energy were off by a median factor of 10, and by up to 10⁵. The other 14 were off by a median factor of about 6,000, and by up to 10¹⁰ or more, nearly all too low, as were all 7 at attractive centres.", "barriers": "Missed. The cross-sections' own had a value for only 11, which missed by 0.02 eV on average, or as much as their size. Of the 16 classical barriers on the curves, 8 were under 0.1 eV, and the rest were 0.12 to 2.3 eV. So a high barrier or a small cross-section here doesn't show that the real capture is slow."}, "known_error": "A random sample, of 69 levels of 25 defects, was repeated in HSE06 in a cell about twice as large, at one k-point. In gaps over 2 eV the levels moved by 0.3% of the gap on average, the relaxation energies by 1.5% of their mean and the barriers by 5% of theirs. In narrower gaps those were 1.3%, 7% and 27%, the last mostly in a few cases. Cross-sections typically moved under twofold, but at worst by over 10⁵ (in Ge). By the later, fuller set of those repeats, about one in nine distances between the minima, and one in seven Huang–Rhys factors, moved by 10% or more. Searching 26 crossings in all coordinates changed their barriers by about 20% of their mean, and lowered 5 by over 0.1 eV. In a small cell, VASP's HSE06 repeated 172 sums of the two relaxation energies to 0.3% of their mean in the wider gaps, and to 0.5% in the narrower. In one more it ended in another electronic state, and was 55% higher. A barrier that rests on an extended curve is rough. Searching 61 defects again, with three times the random moves, found a lower state at 7 of their 183 stable charges (4%).", "definitions": "Q is the mass-weighted distance along the straight line from the higher charge's minimum (x = 0) to the lower's (x = 1). A charge's relaxation energy is its energy at the other's structure above its own minimum. Its phonon energy is from the cell's curvature along Q about that minimum, and its Huang–Rhys factor counts the phonons in its relaxation. A barrier on the curves is the least classical energy at which the two states meet, with the carrier at its band's edge. Tunnelling or a crossing off the line can make a real activation energy far lower, and a repulsive centre's field adds to it. Marcus's is (released − λ)²/4λ, for the mean relaxation energy λ, where the two are within twofold. A capture is inverted if it releases more than the final charge's relaxation energy. Light's energies are vertical ones, between the level and that band's edge. They're given where they lie in the gap and both charges keep the carrier on the defect, and don't show that it glows. A width is at half height, for a Gaussian. It takes one vibration along the line for all those in the cell, and so is narrower than they would give wherever soft and stiff ones both take part. A cross-section is for direct capture by many phonons alone, into one final structure, and is the coefficient over √(3kT/m), with the density-of-states mass. It leaves out capture through excited or hydrogen-like states, other vibrations, Auger capture and light, so a real one can be far larger. The carrier is taken to be in its band, though many oxides trap holes by themselves. A host's atom between the sites, with an empty site beside it, has sometimes just swung aside by about 1 Å, with its bonds whole. A small v is a vacancy.", "notes_with_values_in_HSE06_unless_they_name_another_method": ["In this host HSE06 traps a hole with no defect, about 0.24 eV from its band's edge. So a defect binds one only by as much as its level is deeper than that.", "Some of these results are doubtful; see the notes after them."], "band_gap_eV": {"HSE06": 4.21, "DD-r²SCAN": 5.54, "HISS": 5.39, "r²SCAN": 3.02}, "level_above_valence_band_eV": {"HSE06": 0.51, "DD-r²SCAN": 1.29, "HISS": 1.12, "r²SCAN": -0.08}, "distance_between_the_minima_u½Å": {"HSE06": 2.83, "DD-r²SCAN": 2.94, "HISS": 3.0, "r²SCAN": 0.72}, "longest_move_of_an_atom_Å": {"HSE06": 0.23, "DD-r²SCAN": 0.24, "HISS": 0.24, "r²SCAN": 0.04}, "part_of_each_relaxation_energy_from_ions_beyond_the_cell_eV": 0.3, "states": [{"charge": 1, "net_spin_μB": 1, "structure_in_HSE06": "One Ca lies on a 6-fold site of Ga, with 6 O at 2.18 to 2.32 Å. One Si lies on a 4-fold site of Ga, with 4 O at 1.61 to 1.66 Å. Those two atoms are 3.38 Å apart.", "relaxation_is_a_rough_one_from_an_extended_curve_in": "HSE06 and r²SCAN", "relaxation_energy_eV": {"HSE06": 0.94, "DD-r²SCAN": 1.23, "HISS": 1.34, "r²SCAN": 0.34}, "phonon_energy_meV": {"HSE06": 28, "DD-r²SCAN": 30, "HISS": 31, "r²SCAN": 27}, "Huang_Rhys_factor": {"HSE06": 26.0, "DD-r²SCAN": 34.0, "HISS": 38.0, "r²SCAN": 5.4}}, {"charge": 0, "net_spin_μB": 0, "structure_in_HSE06": "One Ca lies on a 6-fold site of Ga, with 6 O at 2.19 to 2.30 Å. One Si lies on a 4-fold site of Ga, with 4 O at 1.61 to 1.66 Å. Those two atoms are 3.40 Å apart.", "relaxation_energy_eV": {"HSE06": 1.34, "DD-r²SCAN": 1.46, "HISS": 1.52, "r²SCAN": 0.39}, "phonon_energy_meV": {"HSE06": 35, "DD-r²SCAN": 36, "HISS": 36, "r²SCAN": 38}, "Huang_Rhys_factor": {"HSE06": 34.0, "DD-r²SCAN": 36.0, "HISS": 38.0, "r²SCAN": 6.1}}], "electron_capture": {"reaction": "Ca_Ga–Si_Ga(+1) + e⁻ → Ca_Ga–Si_Ga(0)", "centre": "attractive", "energy_released_eV": {"HSE06": 3.7, "DD-r²SCAN": 4.25, "HISS": 4.27, "r²SCAN": 3.1}, "barrier_rests_on_an_extended_curve_in": "r²SCAN", "barrier_on_the_curves_eV": {"r²SCAN": "over 2.5"}, "Marcus's_barrier_eV": {"HSE06": 1.44, "DD-r²SCAN": 1.56, "HISS": 1.4, "r²SCAN": "over 2.5"}, "emitted_light_eV": {"HSE06": 2.36, "DD-r²SCAN": 2.78, "HISS": 2.74, "r²SCAN": 2.71}, "its_width_at_0_K_eV": {"HSE06": 0.57, "DD-r²SCAN": 0.59, "HISS": 0.6, "r²SCAN": 0.4}, "absorbed_light_that_frees_the_carrier_eV": {"DD-r²SCAN": 5.48}, "doubts_on_the_cross_section": "An attractive centre often captures much faster through its hydrogen-like states.", "direct_multiphonon_cross_section_at_300_K_cm²": {"HSE06": "under 1e-24", "DD-r²SCAN": "under 1e-24", "HISS": "under 1e-24", "r²SCAN": "under 1e-24"}, "in_HSE06": {"coupling_eV_per_u½Å": 0.0055, "coupling_taken_at": "Ca_Ga–Si_Ga(+1)", "Sommerfeld_factor_at_300_K": 7.7}}, "hole_capture": {"reaction": "Ca_Ga–Si_Ga(0) + h⁺ → Ca_Ga–Si_Ga(+1)", "centre": "neutral", "energy_released_eV": {"HSE06": 0.51, "DD-r²SCAN": 1.29, "HISS": 1.12, "r²SCAN": -0.08}, "barrier_rests_on_an_extended_curve_in": "HSE06 and DD-r²SCAN", "barrier_on_the_curves_eV": {"HSE06": 0.07, "DD-r²SCAN": 0.0, "HISS": 0.01}, "Marcus's_barrier_eV": {"HSE06": 0.09, "DD-r²SCAN": 0.0, "HISS": 0.02, "r²SCAN": 0.14}, "emitted_light_eV": {"DD-r²SCAN": 0.06}, "absorbed_light_that_frees_the_carrier_eV": {"HSE06": 1.84, "DD-r²SCAN": 2.76, "HISS": 2.65, "r²SCAN": 0.31}, "doubts_on_the_cross_section": "A value over 1.1e-14 cm² passes what s-wave scattering allows at 300 K, so it only shows that the capture is very fast.", "direct_multiphonon_cross_section_at_300_K_cm²": {"HSE06": 4.6e-15, "DD-r²SCAN": 4.4e-14, "HISS": 3.1e-14, "r²SCAN": 2e-17}, "its_range_among_the_hybrids_in_decades": 1.0, "in_HSE06": {"coupling_eV_per_u½Å": 0.035, "coupling_taken_at": "Ca_Ga–Si_Ga(+1)", "Sommerfeld_factor_at_300_K": 1.0, "coefficient_at_300_K_cm³_per_s": 2.7e-08, "cross_section_cm²": {"150 K": 3.7e-15, "450 K": 5.4e-15}, "its_activation_energy_near_300_K_eV": 0.01}}, "agreement_between_methods": {"the_level_lies": {"in the gap's lower half": "HSE06, DD-r²SCAN and HISS", "outside the gap": "r²SCAN"}, "the_lower_barrier_on_the_curves_is": {"the hole's": "HSE06, DD-r²SCAN, HISS and r²SCAN"}, "the_electron's_capture_is": {"inverted": "HSE06, DD-r²SCAN, HISS and r²SCAN"}, "the_hole's_capture_is": {"not inverted": "HSE06, HISS and r²SCAN", "inverted": "DD-r²SCAN"}, "range_of_λ_among_the_hybrids_as_percent_of_its_mean": 22}, "atoms_in_HSE06": {"orbital_that_takes_the_carrier": "By Löwdin's projections at x = 0.5 and one k-point, which can make like atoms differ, it has 68% on O9 (mostly p), 8% on O13 (mostly p) and 5% on O10 (mostly p), and 4% on the half of the atoms that is furthest from the defect.", "bonds_and_near_distances_that_change_most_Å_from_+1_to_0": ["O9–Ga1 2.061 → 1.885", "O9–Ca1 2.318 → 2.189", "Ga1–O14 1.960 → 2.083", "Ga2–O9 1.909 → 1.795", "O11–Ga3 2.110 → 2.040", "Ga2–O12 1.809 → 1.861"], "columns": "atom | place at x = 0, in Å from the defect's middle | move to x = 1, in Å | moments at x = 0 and 1, in μB | Bader charges likewise", "nearest_atoms": ["Ca1 | 1.47 -0.76 0.31 | 0.02 -0.03 -0.03 | 0.01 0.00 | 1.60 1.59", "Si1 | -1.47 0.76 -0.31 | 0.00 -0.01 0.00 | 0.00 0.00 | 3.29 3.29", "O1 | -0.70 -0.63 -0.09 | 0.00 0.00 0.01 | 0.00 0.00 | -1.55 -1.55", "O2 | -1.86 0.77 -1.91 | 0.00 0.00 0.00 | 0.00 0.00 | -1.53 -1.54", "O3 | -0.53 2.09 -0.04 | 0.00 0.00 0.00 | 0.00 0.00 | -1.52 -1.52", "O4 | -2.65 0.79 0.86 | 0.00 0.01 0.00 | 0.00 0.00 | -1.54 -1.54", "O5 | 2.00 0.97 -0.91 | 0.01 0.01 -0.01 | 0.00 0.00 | -1.36 -1.36", "O6 | 3.57 -0.81 1.13 | 0.01 0.02 0.03 | 0.00 0.00 | -1.36 -1.36", "O7 | 1.40 0.91 1.83 | 0.01 0.00 0.00 | 0.00 0.00 | -1.36 -1.36", "O8 | 1.40 -2.49 1.82 | 0.00 0.01 0.02 | 0.00 0.00 | -1.36 -1.36", "O9 | 1.90 -2.62 -1.01 | 0.09 0.07 0.10 | 0.80 0.00 | -0.81 -1.37", "Ga1 | 1.52 -3.97 0.50 | 0.02 0.10 -0.14 | 0.01 0.00 | 2.05 2.05", "Ga2 | 1.36 -2.34 -2.82 | 0.07 -0.02 0.22 | 0.01 0.00 | 1.98 1.97", "O10 | -0.36 -3.74 -0.01 | -0.05 -0.03 0.03 | 0.05 0.00 | -1.32 -1.34", "O11 | 3.44 -3.86 1.03 | 0.01 -0.02 0.03 | 0.01 0.00 | -1.35 -1.35", "O12 | 2.79 -2.31 -3.93 | -0.01 0.00 0.04 | 0.00 0.00 | -1.34 -1.35", "O13 | 4.28 -3.80 -2.01 | 0.07 -0.04 -0.03 | 0.04 0.00 | -1.32 -1.34", "O14 | 1.37 -5.41 1.82 | 0.00 0.02 -0.04 | 0.00 0.00 | -1.35 -1.35", "Ga3 | 3.28 -5.38 2.49 | -0.02 0.02 -0.03 | 0.00 0.00 | 2.05 2.05"]}, "curves_in_HSE06": {"columns": "x | Q in u½Å | the cell's energy in eV above its own minimum, of Ca_Ga–Si_Ga(+1) | of Ca_Ga–Si_Ga(0). Brackets mark a point that the curve leaves out, as one charge's electrons are changing their state there or before it, and a dash one that wasn't obtained.", "points": ["-1.83 | -5.18 | 2.601 | 6.919", "-1.34 | -3.79 | 1.398 | 4.962", "-0.87 | -2.47 | 0.598 | 3.330", "-0.43 | -1.21 | 0.145 | 2.025", "0.00 | 0.00 | 0.000 | 1.039", "0.25 | 0.71 | 0.048 | 0.600", "0.50 | 1.42 | 0.185 | 0.274", "0.75 | 2.12 | 0.379 | 0.070", "1.00 | 2.83 | (0.543) | 0.000", "1.36 | 3.84 | (0.747) | 0.152", "1.70 | 4.82 | – | 0.614", "2.05 | 5.80 | – | 1.413", "2.40 | 6.80 | – | 2.613"]}, "host_crystal": {"primitive_cell_Å": ["0.0000 3.0398 0.0000", "-1.3888 0.0000 5.6410", "6.1283 -1.5199 0.0022"], "supercell_matrix": [[-2, -2, -1], [-4, 1, 0], [1, -1, -2]], "nearest_image_Å": 12.6, "means_over_directions_in_r²SCAN": {"optical_permittivity": 3.78, "static_permittivity": 11.0, "mean_longitudinal_optical_phonon_meV": 80}, "masses_of_one_band_and_valley_in_HSE06": {"electron": {"density_of_states": 0.27, "harmonic_mean": 0.27}, "hole": {"density_of_states": 3.7, "harmonic_mean": 3.6}}}, "notes_on_the_results": {"notes_with_values_in_HSE06_unless_they_name_another_method": ["In DD-r²SCAN the carrier changes its orbital on the defect between the minima. The curves keep to one orbital, so barriers beyond that change are less sure.", "In r²SCAN the level lies outside the gap, so one of the two charges would give up its carrier to a band."]}, "run_times": ["HSE06 relaxation and search for lower electronic states in our DFT code, 3 runs (170 atoms): 21 to 32 s each on one H100.", "HSE06 in our DFT code: both charges' relaxations, the points of both curves, and the searches for lower electronic states (170 atoms): 230 s on one H100.", "HSE06 relaxation of the perfect supercell, and band edges in the primitive cell, in our DFT code (170 atoms): 19 s on one H200.", "HSE06 electron–phonon couplings with the band edges in our DFT code (170 atoms): 180 s on one H100.", "DD-r²SCAN in our DFT code: both charges' relaxations, the points of both curves, and the searches for lower electronic states (170 atoms): 351 s on one H100.", "DD-r²SCAN relaxation of the perfect supercell, and band edges in the primitive cell, in our DFT code (170 atoms): 17 s on one H200.", "HISS in our DFT code: both charges' relaxations, the points of both curves, and the searches for lower electronic states (170 atoms): 366 s on one H100.", "HISS relaxation of the perfect supercell, and band edges in the primitive cell, in our DFT code (170 atoms): 51 s on one H200.", "r²SCAN in our DFT code: both charges' relaxations, the points of both curves, and the searches for lower electronic states (170 atoms): 897 s on 32 vCPUs (Intel Xeon 6975P-C).", "r²SCAN relaxation of the perfect supercell, and band edges in the primitive cell, in our DFT code (170 atoms): 20 s on 32 vCPUs (AMD EPYC)."]}